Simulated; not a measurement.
{"formula": "RbCmSe4", "space_group": "P4/nbm", "property": "band gap", "method": {"name": "HSE06, without phonons or spin–orbit coupling, but for the values that name the coupling", "program": "dft", "known_error": "We have no test on such magnets, and in our tests on four magnetic dioxides of actinides HSE06 missed the measured gap by 0.3 eV on average."}, "notes": ["HSE06's band edges were sought on its k-mesh, at points where the ground state's bands lie at or near their edges, and where its own levels pointed to a narrower gap. So a place that symmetry doesn't fix is usually taken from those bands, and is only rough.", "That is with the moments along c, and is only an estimate, since a magnet's band edges may be other states in the two methods.", "Coordinates of k are in the reciprocal axes of the conventional cell.", "The remaining notes are on the crystal's structure and ground state.", "Nearly all the compounds of Cm from which the hull is built are copies of like elements' compounds, so a missing competing phase is likelier than usual.", "r²SCAN+rVV10 can choose the wrong magnetic order, or give one to a crystal that really has none."], "structure": {"origin_choice": 2, "cell": {"a": 6.319, "c": 8.538}, "sites": [["Rb", "2a", 0.25, 0.25, 0], ["Cm", "2b", 0.25, 0.25, 0.5], ["Se", "8m", 0.1157, 0.8843, 0.2955]], "relaxed_in": "r²SCAN+rVV10", "starting_structure": "a guess, made by putting other elements into another crystal's structure, with its cell estimated from like compounds, by learned potentials and a fit to DFT's volumes"}, "values": {"band_gap_eV": 1.38, "gap_type": "indirect", "valence_top_at": "Γ", "conduction_bottom_at": "near k = (0.27, 0.27, 0.03)", "least_direct_gap_eV": 2.28, "least_direct_gap_at": "near k = (0.27, 0.27, 0.03)", "band_gap_with_spin_orbit_eV": 1.33}, "ground_state": {"method": "r²SCAN+rVV10", "program": "dft", "energy_above_hull_meV_per_atom": 0, "band_gap_eV": 0.92, "band_gap_with_spin_orbit_eV": 0.87, "magnetic_order": "antiferromagnetic"}, "notes_on_the_results": {"notes": ["The gap with spin–orbit coupling is HSE06's, less the 0.05 eV that the coupling takes from the gap in r²SCAN+rVV10 on this structure."]}, "run_times": {"this_property": ["HSE06 single point with band energies (12 atoms, 32 k-points, bands at 1 k-point, spin-polarised): 3.3 min on 16 vCPUs (Intel Xeon).", "PBEsol+U single point (12 atoms, 8 k-points, spin-polarised): 22 s on 4 vCPUs (Intel Xeon).", "HSE06 single point (12 atoms, 32 k-points, spin-polarised): 98 s on 16 vCPUs (AMD EPYC).", "Together these used 80 vCPU-minutes."]}}